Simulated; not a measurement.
{"formula": "Fe4N", "space_group": "Pm-3m", "property": "relaxed structure and formation energy", "method": {"name": "r²SCAN", "program": "dft", "known_error": "On magnetic metals in our tests, it missed measured formation enthalpies by 0.08 eV per atom and volumes by 2% on average."}, "notes": ["A learned potential took the relaxation's first steps, and DFT finished it. No distortion of lower symmetry was looked for, except any that an order of spins or orbitals brings, so the crystal may be unstable against one.", "The hull is built from a list of measured and predicted phases of these elements, in the same method. Most of those were relaxed by a learned potential and then loosely by DFT, which in a few left the potential's cell as it was.", "In our tests the cohesive energies of 22 transition metals missed by 0.4 eV per atom on average, and a compound carries its elements' errors in proportion.", "The states at the Fermi level are averaged over about 0.1 eV.", "A label such as Fe1 counts that element's sites, in the structure's order.", "r²SCAN can give a metal moments that are too large, or that the real one lacks, and can choose the wrong order."], "values": {"formation_energy_eV_per_atom": -0.06, "energy_above_hull_meV_per_atom": 20, "cohesive_energy_eV_per_atom": 4.75, "band_gap_eV": 0.0, "states_at_fermi_level_per_eV_per_atom": 0.48, "unenhanced_sommerfeld_coefficient_mJ_per_K2_per_mol_of_atoms": 1.14, "density_g_per_cm3": 7.24, "volume_Å3_per_atom": 10.9, "magnetic_order": "ferromagnetic", "kind_of_order_is_decided_in_this_method": true, "net_moment_μB_per_formula_unit": 10.9, "dimensions_of_bonding": 3, "is_polar": false, "nearest_neighbours_Å": {"Fe–N": 1.9, "Fe–Fe": 2.68}, "neighbours": {"Fe1": "12 Fe at 2.68 Å [cuboctahedron]", "Fe2": "2 N at 1.90 Å (180° apart) and 12 Fe at 2.68 Å", "N": "6 Fe at 1.90 Å [NFe₆ octahedron]"}, "lowest_mixture_of_other_formulas": [{"formula": "Fe8N", "space_group": "I4/mmm", "share_of_atoms": 0.771, "formation_energy_eV_per_atom": -0.06, "structure_is_from": "the Materials Project"}, {"formula": "FeN", "space_group": "F-43m", "share_of_atoms": 0.229, "formation_energy_eV_per_atom": -0.15, "structure_is_from": "the Materials Project"}], "energy_above_that_mixture_meV_per_atom": 20}, "measured": ["The measured enthalpy of formation is −0.0226 eV per atom, at 298 K, taken here to be of the form with space group Pm-3m (quoted by Breže, “Račun fizikalno-kemijskih količin nitridov Fe₂.₃N za temperaturi 298 in 843 K”).", "The measured magnetic order is ferromagnetic, at 10 K, by magnetometry, on an epitaxial film (Paul et al., ACS Omega, 2026).", "The measured net moment is 8.86 μB per formula unit, from magnetisation measurements (quoted by Monachesi et al., arXiv:1307.6667, 2013).", "Another published value of the net moment is 9.2 ± 0.36 μB per formula unit, at 10 K, from the saturation magnetisation, on a film (Dirba et al., Journal of Magnetism and Magnetic Materials, 2015).", "The measured ordered moment of its Fe atoms is 2.98 μB, at the cube corner, the larger of two, by neutron diffraction (quoted by Meinert, arXiv:1601.01522, 2016).", "The measured Curie temperature is 767 K (quoted by Meinert, arXiv:1601.01522, 2016).", "The measured bulk modulus is 155 GPa, at room temperature (quoted by Greßmann, thesis, 2007).", "The measured isotropic Young's modulus is 159 ± 17 GPa, corrected for porosity, by nanoindentation, on a bulk sample (Takahashi et al., Acta Materialia, 2012). In a magnet, the spins and their domains can soften a measured modulus.", "The measured standard entropy is 31.23 J/(K·mol of atoms), at 298 K (quoted by Breže, “Račun fizikalno-kemijskih količin nitridov Fe₂.₃N za temperaturi 298 in 843 K”).", "A measured enthalpy of formation is usually for about 298 K, and from the elements in their standard states. It includes zero-point motion and the heat that the compound and its elements take up from 0 K, which a calculated formation energy leaves out.", "A real order can be non-collinear, or repeat over a longer distance than any of the few arrangements that are calculated.", "A measured moment includes the orbital part, which a calculation without spin–orbit coupling leaves out.", "An ordered moment that is measured by neutrons includes the orbital part, and in an antiferromagnet is lowered by zero-point fluctuations of the spins, while a calculated one is the spin within a sphere.", "Measured: density 7212 kg/m³ (E2_1 cubic).", "Measured: density 7.21 g/cm³ (roaldite, γ').", "Measured: formation enthalpy -0.023 eV/atom (roaldite, 298.15 K).", "Measured: formation enthalpy -2.6 kcal/mol (298 K).", "Measured: formation enthalpy -2.55 kcal/mol (298 K).", "Measured: saturation moment per atom 1.78 μB.", "Measured: saturation moment per atom 1.78 μB (cubic, low temperature).", "Measured on Fe4N (P-43m): volume 10.89 Å³/atom (diffraction)."], "structure": {"cell": {"a": 3.791}, "sites": [["Fe", "1a", 0, 0, 0], ["Fe", "3c", 0, 0.5, 0.5], ["N", "1b", 0.5, 0.5, 0.5]], "relaxed_in": "r²SCAN", "before_relaxation": {"source": "a calculated one from the Materials Project", "space_group": "Pm-3m", "cell": {"a": 3.674}, "sites": [["Fe", "1a", 0, 0, 0], ["Fe", "3c", 0, 0.5, 0.5], ["N", "1b", 0.5, 0.5, 0.5]]}}, "notes_on_the_results": {"notes": ["The formation energy is relative to ferromagnetic bcc Fe and N₂ molecules.", "Learned potentials relaxed some other structures of this formula and put them higher, and DFT didn't calculate them. The nearest are in space groups R-3m and P-43m, and are estimated to lie about 210 and 400 meV per atom higher.", "The relaxed crystal is itself among the listed phases, one from the Materials Project, and the Materials Project or the COD lists a sample in its space group."]}, "run_times": {"relaxation_and_ground_state": ["r²SCAN single point, 16 runs: from 4 s (5 atoms, 864 k-points, light settings) to 84 s (10 atoms, 784 k-points, spin-polarised) on 4 vCPUs (AMD EPYC), summing to 8.4 min.", "r²SCAN single point (20 atoms, 256 k-points, spin-polarised, light settings): 13 s on 16 vCPUs (AMD EPYC).", "r²SCAN relaxation, 3 runs (5 atoms, 686 k-points, spin-polarised): from 35 s to 89 s (both of those: 7 steps) on 4 vCPUs (AMD EPYC), summing to 3.2 min.", "r²SCAN relaxation (10 atoms, 384 k-points, spin-polarised, 11 steps): 4.2 min on 16 vCPUs (Intel Xeon).", "r²SCAN single point with band energies (5 atoms, 1,458 k-points, bands at 140 k-points, spin-polarised): 19 s on 4 vCPUs (AMD EPYC).", "Together these used 2.0 vCPU-hours."]}}